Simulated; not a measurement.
{"formula": "CaGaSbO5", "space_group": "C2/c", "property": "Mössbauer parameters", "of": {"nucleus": "121Sb"}, "method": {"name": "r²SCAN", "program": "dft", "known_error": "In our tests its isomer shifts missed 16 measured ones by 0.5 mm/s on average, and its quadrupole couplings missed 83 measured ones of various elements, three of them Sb's, by 10% in the median."}, "notes": ["The parameters are for atoms at rest. Velocities are for the γ ray of 37.13 keV. The coupling is eQVzz, for the ground level's tabulated quadrupole moment Q of −543 mb (Stone, IAEA, INDC(NDS)-0833, 2021).", "The isomer shift is against InSb, from the density at the nucleus by a straight line that is fitted to the measured shifts of 16 sites. In our tests that line put InSb itself at +0.47 mm/s, and not at zero. How well it ranks similar crystals hasn't been tested.", "Spin–orbit coupling is left out, which can move the gradients at and beside Sb. In our tests it moved some heavy elements' by next to nothing, and Bi's in Bi₂Se₃ by over half.", "The remaining notes are on the crystal's structure and ground state.", "The gap in r²SCAN is typically 20 to 30% too narrow, by our tests."], "structure": {"cell": {"a": 6.73, "b": 9.093, "c": 7.323, "beta": 114.33}, "sites": [["Ca", "4e", 0, 0.333, 0.25], ["Ga", "4e", 0, 0.6858, 0.25], ["Sb", "4a", 0, 0, 0], ["O", "4e", 0, 0.0781, 0.25], ["O", "8f", 0.1069, 0.2011, 0.6037], ["O", "8f", 0.1917, 0.4472, 0.9219]], "relaxed_in": "r²SCAN", "starting_structure": "a calculated one from the Alexandria database"}, "values": {"sites": {"Sb": {"isomer_shift_mm_per_s": 8.64, "quadrupole_coupling_mm_per_s": 1.37, "Vzz_1e21_V_per_m2": -3.12, "asymmetry": 0.6, "Vzz_axis": "towards a neighbouring O"}}}, "ground_state": {"method": "r²SCAN", "program": "dft", "energy_above_hull_meV_per_atom": 0, "magnetic_order": "none"}, "notes_on_the_results": {"notes": ["By Löwdin's projections, Sb's valence shell holds 0.95 s and 1.74 p electrons, of which the p orbital along the axis of Vzz holds 0.58 electrons, and the two across it 0.58 each on average. These counts move charge from anions to cations, so they compare only between sites with like neighbours, and to about 0.03 electron. In our tests an imbalance of under 0.2 electron followed the gradient poorly. In a few test crystals an s electron was worth about −19 mm/s of shift, and a p electron +1."]}, "run_times": {"this_property": ["r²SCAN single point with electric field gradients (16 atoms, 192 k-points): 8 s on 16 vCPUs (AMD EPYC).", "r²SCAN single point (16 atoms, 192 k-points): 9 s on 16 vCPUs (AMD EPYC).", "Together these used 4.5 vCPU-minutes."]}}